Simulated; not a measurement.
{"series": "Si adatoms on faces of Pt", "what_changes": "the face", "about": "These values are gathered from the members' own records, and the series may have further members that aren't given here. A pair of members is compared in the methods that have both. The methods disagree on it if two put it in opposite orders, each by more than any stated margin, and it's otherwise too close to tell if one is within that margin. Signs are counted likewise. A percentage is null where the mean size is within the margin. Agreement between methods doesn't show that they're right.", "quantities": [{"quantity": "barrier for hopping, in the easiest direction, in eV", "methods_and_checks": ["Plane-wave PAW in the DFT code. Sites and paths were searched on a learned potential that was corrected to each member's first method, and were converged in every semilocal one, while any hybrid's values are single points. A barrier for hopping is the highest saddle on the lowest route that was found from the adatom's lowest site to a copy of it, less that site's energy. On flat faces, mostly of metals, r²SCAN+rVV10's barriers have a median error of 26% against 87 measurements, which misses our mark of 20%."], "members": [{"member": "Pt(100)", "r²SCAN+rVV10": 1.584, "PBEsol": 1.569, "RPBE": 1.458}, {"member": "Pt(111)", "note": "Its own record lists a doubt.", "r²SCAN+rVV10": 0.365, "PBEsol": 0.343, "RPBE": 0.329}], "agreement": {"margin": 0.02, "all methods": {"on_each_member's_sign": {"agree": 2, "disagree": 0}, "on_each_pair's_order": {"agree": 1, "disagree": 0}}, "PBEsol against r²SCAN+rVV10": {"on_each_member's_sign": {"agree": 2, "disagree": 0}, "on_each_pair's_order": {"agree": 1, "disagree": 0}, "mean_difference": -0.0185, "mean_absolute_difference_as_percent_of_the_mean_size": 1.9, "mean_absolute_difference_in_changes_between_members_as_percent_of_their_mean_size": 0.6}, "RPBE against r²SCAN+rVV10": {"on_each_member's_sign": {"agree": 2, "disagree": 0}, "on_each_pair's_order": {"agree": 1, "disagree": 0}, "mean_difference": -0.081, "mean_absolute_difference_as_percent_of_the_mean_size": 8.3, "mean_absolute_difference_in_changes_between_members_as_percent_of_their_mean_size": 7.4}}}, {"quantity": "adsorption energy, in eV", "methods_and_checks": ["Plane-wave PAW in the DFT code. Sites and paths were searched on a learned potential that was corrected to each member's first method, and were converged in every semilocal one, while any hybrid's values are single points. An adsorption energy is from the clean slab and the free atom, and is negative where the atom binds. Against 26 measured adsorption energies of metal atoms, nearly all on metals, r²SCAN+rVV10's median error is 26% (0.53 eV; always guessing the measured median gives 15%), and it binds too strongly in 21. That misses our mark of 10%."], "members": [{"member": "Pt(100)", "r²SCAN+rVV10": -7.761, "PBEsol": -7.813, "RPBE": -6.825}, {"member": "Pt(111)", "note": "Its own record lists a doubt.", "r²SCAN+rVV10": -6.481, "PBEsol": -6.542, "RPBE": -5.689}], "agreement": {"margin": 0.02, "all methods": {"on_each_member's_sign": {"agree": 2, "disagree": 0}, "on_each_pair's_order": {"agree": 1, "disagree": 0}}, "PBEsol against r²SCAN+rVV10": {"on_each_member's_sign": {"agree": 2, "disagree": 0}, "on_each_pair's_order": {"agree": 1, "disagree": 0}, "mean_difference": -0.0565, "mean_absolute_difference_as_percent_of_the_mean_size": 0.8, "mean_absolute_difference_in_changes_between_members_as_percent_of_their_mean_size": 0.7}, "RPBE against r²SCAN+rVV10": {"on_each_member's_sign": {"agree": 2, "disagree": 0}, "on_each_pair's_order": {"agree": 1, "disagree": 0}, "mean_difference": 0.864, "mean_absolute_difference_as_percent_of_the_mean_size": 12.1, "mean_absolute_difference_in_changes_between_members_as_percent_of_their_mean_size": 11.3}}}]}